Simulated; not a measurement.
{"formula": "ZrTiCu2", "space_group": "P4/mmm", "property": "Bader charges", "method": {"name": "r²SCAN, with Bader's analysis of the density", "program": "our DFT code", "known_error": "In our tests on over 100 crystals, our DFT code's and VASP's mean charges of an element differed by 0.01 e in the median, and by about 0.3 e at most, in perchlorates, where our DFT code's match a calculation with all the electrons."}, "notes": ["A Bader charge is not an oxidation state: in a salt it's usually smaller, and in an alloy it also counts how the atoms share the space.", "Our own script averages the atoms' charges, and gives any maximum of the density on a bond between two like atoms of a non-metal or metalloid to those atoms.", "Electrons between the atoms, as in an electride, count as an atom's unless the density has a maximum there.", "The remaining notes are on the crystal's structure and ground state.", "r²SCAN can give a metal moments that are too large, or that the real one lacks, and can choose the wrong order."], "values": {"mean_charges_e": {"Zr": 1.2, "Ti": 1.27, "Cu": -1.23}, "mean_basin_volumes_Å3": {"Zr": 16.1, "Ti": 10.9, "Cu": 18.1}}, "structure": {"cell": {"a": 3.132, "c": 6.447}, "sites": [["Zr", "1a", 0, 0, 0], ["Ti", "1b", 0, 0, 0.5], ["Cu", "2h", 0.5, 0.5, 0.2851]], "relaxed_in": "r²SCAN", "starting_structure": "a calculated one from the Alexandria database"}, "ground_state": {"method": "r²SCAN", "program": "our DFT code", "energy_above_hull_meV_per_atom": 56, "magnetic_order": "ferromagnetic"}, "run_times": {"this_property": ["Our DFT code, r²SCAN single point with Bader charges (4 atoms, 3,456 k-points, spin-polarised): 1.9 min on 4 vCPUs (Intel Xeon)."]}}